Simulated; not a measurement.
{"formula": "Ga2SbP", "space_group": "I-42d", "property": "Bader charges", "method": {"name": "r²SCAN, with Bader's analysis of the density", "program": "our DFT code", "known_error": "In our tests on over 100 crystals, our DFT code's and VASP's mean charges of an element differed by 0.01 e in the median, and by about 0.3 e at most, in perchlorates, where our DFT code's match a calculation with all the electrons."}, "notes": ["A Bader charge is not an oxidation state: in a salt it's usually smaller, and in an alloy it also counts how the atoms share the space.", "Our own script averages the atoms' charges, and gives any maximum of the density on a bond between two like atoms of a non-metal or metalloid to those atoms.", "The values leave out spin–orbit coupling.", "The remaining notes are on the crystal's structure and ground state.", "The gap in r²SCAN is typically 20 to 30% too narrow, by our tests.", "With spin–orbit coupling a gap in r²SCAN is usually too narrow, so it needn't be nearer the real one than the gap without."], "structure": {"cell": {"a": 5.795, "c": 11.494}, "sites": [["Ga", "8d", 0.2872, 0.25, 0.125], ["Sb", "4a", 0, 0, 0], ["P", "4b", 0, 0, 0.5]], "relaxed_in": "r²SCAN", "starting_structure": "a calculated one from the Alexandria database"}, "values": {"mean_charges_e": {"Ga": 0.64, "Sb": -0.41, "P": -0.88}, "mean_basin_volumes_Å3": {"Ga": 17.6, "Sb": 34.6, "P": 26.8}}, "ground_state": {"method": "r²SCAN", "program": "our DFT code", "energy_above_hull_meV_per_atom": 37, "magnetic_order": "none"}, "run_times": {"this_property": ["Our DFT code, r²SCAN single point with Bader charges (8 atoms, 200 k-points): 16 s on 4 vCPUs (AMD EPYC)."]}}